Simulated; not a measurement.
{"property": "core-level binding energies and their shifts (XPS)", "surface": "amorphous HfO₂ with 6.7 OH per nm²", "species": "BMe3 (trimethylborane), adsorbed whole. Its B is bonded to 1 O of the surface.", "structure_from": "r²SCAN+rVV10 in our DFT code relaxed it, after a search with a learned potential. It's the lowest structure found in which the adsorbate stays whole, and its reactions, which may lead lower, weren't searched for. In that functional it lies at -0.82 eV from the clean slab and the free adsorbate.", "series": ["Core levels after adsorption of compounds of B on amorphous HfO₂ with 6.7 OH per nm², changing the ligands", "Core levels after adsorption of the compounds MMe3 on amorphous HfO₂ with 6.7 OH per nm², changing the central atom M", "Core levels after adsorption of BMe3 on hydroxylated amorphous oxides, changing the oxide"], "slab": "The slab was cut from a glass that the learned potential PET-MAD-S 1.6 quenched from the melt, and that r²SCAN+rVV10 relaxed to zero stress. Its lower part is held, and carries three split water molecules. That potential placed the water, and annealed the slab, and r²SCAN+rVV10 then chose among several forms. Here its cell has 63 O, 28 Hf, 23 H, B and 3 C in all, on 1.19 nm², which makes 0.84 of the added species per nm². This is one patch of 1.2 nm² of one glass, whose sites differ from each other and from other patches'.", "definition": "A binding energy is the energy that takes one electron out of that atom's core shell, with the other electrons relaxed and the nuclei held, as in the main line of an X-ray photoelectron spectrum (XPS). It counts from the clean face's vacuum level, with the substrate's own lines held where they are on the clean face, as spectra are aligned in practice. A measured spectrum counts from the sample's Fermi level, and so lies several eV lower, so it's the distances between the lines here, the substrate's included, that compare with one. A shift is this line less the other, so that a positive one is a higher binding energy. Its initial-state part is the change in the depth of the shell's Kohn–Sham level without a hole, and its final-state part is the rest, which is negative where the hole is better screened. Satellites, multiplets and vibrations are left out.", "method": "Plane-wave PAW DFT in VASP 6.6.1, in r²SCAN, HSE06 and PBEsol, all on that one structure, with a cutoff of 450 eV, real-space projectors, Gaussian smearing of 0.05 eV, the Γ point, and the Coulomb kernel cut off across the vacuum. The PAW files are O, Hf_sv_GW, H, B and C. Each energy is the difference of two self-consistent total energies, with and without the hole (ΔSCF). The hole is spherical and has no spin, and the rest of the core is frozen. The runs have no spin. The electron leaves the slab. Our own classical correction turns the thin slab, with a hole in every cell, into a thick solid with one hole. It treats the hole as a charge in a layered dielectric (after Komsa and Pasquarello, Phys. Rev. Lett. 110, 095505, 2013), whose permittivity is the slab's own answer to a field in r²SCAN. With a hole the bands' fillings are held, with few or no empty bands, so VASP's warnings of too few bands and of their order are expected. The energy is minimised until a step gains under 3 meV, or for at most 16 steps (twice, if those still gain over 30), in PBEsol from the ground state's orbitals, and then in each other functional from the last one's. That aims at the state which grows out of the ground state, though where the hole pulls an empty level down, electrons can drift into it. Charges are Bader's, from critic2, and count the hole's own. They're only a rough guide to a shift, since a hole makes its atom's basin swell, and the border between two atoms of one element moves easily. So a species' gain of Bader electrons overstates what the hole draws from the slab, most of all where its atom is bonded to the surface. A bond here is a distance within about 0.4 Å of the sum of two covalent radii.", "scale": "The calculation gives only differences, so each functional is made to match one measured line of each element, which no shift depends on: B 1s at 199.98 eV in BCl3 gas (as given by Beach, 1985); C 1s at 290.84 eV in CH4 gas (as given by Wang and Chong, 2025); O 1s at 539.9 eV in H2O gas (as given by Ozaki et al., 2016); Hf 4f7/2 at 14.2 eV from the Fermi level in hafnium (as given by the X-Ray Data Booklet), with HSE06 made to match r²SCAN on HfCl4 gas instead. ", "known_errors": "Our lab check was on OH, water and small molecules on oxides, half of them on TiO₂. r²SCAN missed 14 measured shifts between two lines of one element in one sample by 0.30 eV on average, or 11% of their mean size (HSE06 by 0.31 eV and PBEsol by 0.29 eV), and by 1.1 at most, and had the right sign in 14 of the 14 of 0.2 eV or more. It missed 4 distances between lines of unlike elements by 0.34 eV on average, or 0.16% (HSE06 by 0.26 eV and PBEsol by 0.53 eV), and by 0.5 at most. That met our own marks. It had no case like this one, with such a species on this sort of substrate, so these values' errors may be larger. The scale of Hf is set in a metallic crystal, and carries over to other materials less well. On such scales r²SCAN's binding energies of gases were off from measurements by -0.1 to +0.1 eV for Sn, -1.2 to -0.3 eV for Ti, -1.1 to -0.3 eV for Cr, +0.3 to +0.4 eV for Fe and +0.2 to +0.9 eV for Co (at most 0.3%), and no other element was tested. A distance between such a line and another element's has that error too, and shifts between like compounds should be surer. On the molecules by which we chose the PAW files, r²SCAN's shifts differed on average from those of all-electron PySCF, whose whole core relaxes, by 0.10 eV for B (3%; 5 molecules; 0.12 eV in the final-state part alone), 0.05 eV for C (1%; 10 molecules; 0.03 eV in the final-state part alone), 0.03 eV for O (2%; 8 molecules; 0.05 eV in the final-state part alone) and 0.04 eV for Hf (2%; 3 molecules; 0.25 eV in the final-state part alone). In tests on a few insulators and semiconductors, a line moved by 0.03 eV on average and 0.16 at most with the holes twice as far apart, at the same coverage (21 holes, in PBEsol); by 0.03 eV on average and 0.10 at most with a thicker slab (9 holes, in PBEsol); by 0.01 eV on average and 0.08 at most with a finer k-mesh (15 holes, in PBEsol); by 0.03 eV on average and 0.13 at most with a cutoff of 600 eV and exact projectors (9 holes, in r²SCAN). Between our thin slabs of one compound, the distance of the substrate's own lines from each other varies by up to about 0.4 eV (0.7 in SrTiO₃). No shift of a surface species from a free molecule was checked against measurements, and such a one also has the error of the face's vacuum level. The lines are for this coverage, and include the field of the species in the other cells. In three PBEsol tests outside metals, a quarter of the coverage moved a line by 0.14 to 0.37 eV, or 14 to 27% of the species' change to the vacuum level. A line also depends on its structure: bonds 0.02 Å shorter moved one molecule's Hf 4f by 0.22 eV.", "substrate": {"about": "Its own lines are of a hole on one atom near the clean slab's middle, which is only 6 Å under its outermost atoms, moved by their initial-state shifts to the mean of that element's atoms there.", "binding_energy_eV": {"Hf 4f7/2": {"r²SCAN": 20.53, "HSE06": 20.5, "PBEsol": 20.19}, "O 1s": {"r²SCAN": 534.35, "HSE06": 534.35, "PBEsol": 534.51}}, "standard_deviation_of_those_atoms'_levels_in_r²SCAN_eV": {"Hf": 0.2, "O": 0.3}, "electronic_permittivity_in_the_slab's_middle_in_r²SCAN": 4.4, "change_of_the_vacuum_level_from_the_clean_face's_in_r²SCAN_eV": 0.66}, "lines": [{"line": "B 1s", "atom": "B1", "which_is": "B in BMe3, bonded to 3 C, and to O of the surface", "atoms_like_it_with_itself": 1, "bond_lengths_ang": {"C": [1.61, 1.62, 1.62], "surface O": [1.65]}, "height_over_the_clean_face's_outermost_heavy_atom_ang": 0.1, "binding_energy_eV": {"r²SCAN": 192.92, "HSE06": 192.79, "PBEsol": 193.13}, "shifts": [{"from": "free BMe3's B bonded to 3 C", "eV": {"r²SCAN": -3.0, "HSE06": -3.06, "PBEsol": -3.03}, "initial-state_part_in_r²SCAN_eV": -1.34, "final-state_part_in_r²SCAN_eV": -1.66}], "in_r²SCAN": {"bader_charge_without_and_with_the_hole_e": [2.02, 0.41], "species'_gain_of_bader_electrons_with_the_hole": 0.33, "correction_for_the_hole's_images_already_included_eV": 2.92}}, {"line": "C 1s", "atom": "C2", "which_is": "C in BMe3, bonded to 3 H and B", "atoms_like_it_with_itself": 3, "bond_lengths_ang": {"H": [1.1, 1.1, 1.1], "B": [1.62]}, "height_over_the_clean_face's_outermost_heavy_atom_ang": 0.6, "binding_energy_eV": {"r²SCAN": 287.46, "HSE06": 287.49, "PBEsol": 287.5}, "shifts": [{"from": "free BMe3's C bonded to 3 H and B", "eV": {"r²SCAN": -2.43, "HSE06": -2.43, "PBEsol": -2.45}, "initial-state_part_in_r²SCAN_eV": -1.22, "final-state_part_in_r²SCAN_eV": -1.21}], "in_r²SCAN": {"bader_charge_without_and_with_the_hole_e": [-0.5, -1.27], "species'_gain_of_bader_electrons_with_the_hole": 0.09, "range_of_the_like_atoms'_initial-state_shifts_from_this_one_eV": [-0.03, 0.15], "correction_for_the_hole's_images_already_included_eV": 3.0}}, {"line": "O 1s", "atom": "O3", "which_is": "surface O bonded to H and Hf, and to B of the species", "atoms_like_it_with_itself": 1, "bond_lengths_ang": {"H": [0.98], "Hf": [2.08], "species B": [1.65]}, "hydrogen_bonds": ["donated to O, 1.90 Å from the H"], "height_over_the_clean_face's_outermost_heavy_atom_ang": -1.2, "binding_energy_eV": {"r²SCAN": 535.97, "HSE06": 535.97, "PBEsol": 536.0}, "shifts": [{"from": "the substrate's own line", "eV": {"r²SCAN": 1.62, "HSE06": 1.62, "PBEsol": 1.49}, "initial-state_part_in_r²SCAN_eV": 0.66, "final-state_part_in_r²SCAN_eV": 0.96}], "in_r²SCAN": {"bader_charge_without_and_with_the_hole_e": [-1.4, -0.86], "correction_for_the_hole's_images_already_included_eV": 2.72}}], "agreement_of_the_functionals": {"shifts_whose_sign_they_agree_on": 3, "shifts_whose_sign_they_disagree_on": 0, "their_mean_span": "0.07 eV, or 3% of the shifts' mean size"}, "clean_face's_top_atoms'_binding_energies_in_r²SCAN_eV": ["O bonded to H and 2 Hf, 2.6 Å deep: 535.39", "O bonded to H and 2 Hf, 1.3 Å deep: 536.52", "O bonded to H and Hf, 1.5 Å deep: 535.20", "O bonded to 3 Hf, 3.4 Å deep: 534.43", "O bonded to 4 Hf, 3.5 Å deep: 533.94", "O bonded to 4 Hf, 3.2 Å deep: 534.44"], "structure": {"about": "In Å, with z along the outward normal. The atoms with lines are numbered, and the rest of the species and the slab's nearest atoms follow.", "cell_ang": [[11.045, 0.0, 0.0], [-0.301, 10.819, 0.0], [0.0, 0.0, 25.0]], "atoms": ["B1 0.00 0.00 0.00", "C2 0.67 -1.37 0.55", "O3 -0.86 -0.45 -1.34", "H 1.34 -1.83 -0.19", "H -0.06 -2.13 0.84", "H 1.28 -1.18 1.44", "C 1.11 1.08 -0.44", "H 0.71 2.00 -0.89", "H 1.65 1.41 0.45", "H 1.89 0.68 -1.11", "C -1.11 0.63 1.00", "H -1.58 1.55 0.62", "H -0.65 0.90 1.95", "H -1.93 -0.06 1.23", "H -1.60 -0.97 -0.97", "H -1.56 2.22 -1.28", "Hf -0.26 -1.15 -3.21", "H -2.10 -2.53 0.45", "O 1.75 -0.99 -2.99", "O -1.50 3.03 -1.82", "O -1.90 -2.40 -2.79", "O -2.77 -2.22 -0.15", "O 1.88 2.72 -3.23", "Hf 2.43 0.80 -3.80", "Hf -0.14 3.15 -3.42", "O 0.17 0.93 -3.69", "O 4.30 0.82 -2.73", "H -4.59 -0.88 -0.59", "H -1.99 -2.84 -3.72"]}, "run_times": ["the ground state of a slab in VASP, in PBEsol and then r²SCAN and then HSE06, with its answer to a field (118 atoms): 2,160 s on 16 vCPUs (AMD EPYC).", "a core hole of a slab in VASP, in PBEsol and then r²SCAN and then HSE06, 3 runs (118 atoms): 1,073 to 2,194 s each on 16 vCPUs (AMD EPYC, Intel Xeon)."]}